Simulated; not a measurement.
{"step": "CH3CH2OH* → CH3CH2O* + H*", "covered_by": "PF3*, 3 in the cell, or 2.9 a nm²", "face": "Ru(0001)", "about": "Part of a network of reactions for the thermal atomic layer deposition of Ru on itself. The slab was cut from the crystal at rev-vdW-DF2's lattice (a = 2.711, c = 4.276 Å), and is 6.4 Å thick, with its lowest 50% of atoms held. In rev-vdW-DF2's tests of this slab with Cl, CO and an adatom, a finer k-mesh than the energies' moved an energy of adsorption by up to 0.01 eV (0.5%), a wider cell (where the site was the same) by 0.01 eV (0.6%), and more held layers by 0.07 eV (3.3%), where the percentages are of those energies' mean size.", "method": "Plane-wave PAW DFT in our DFT code. rev-vdW-DF2 made the structures and vibrations, from starts that learned potentials proposed, and r²SCAN+rVV10, optB88-vdW and RPBE are single points on those structures. optB88-vdW is close kin to rev-vdW-DF2, so their agreement shows little. RPBE has no dispersion, so it binds large fragments too weakly, to the slab and to each other. A star marks what is adsorbed. Energies are electronic, with no zero-point energy unless they say so. PET-MAD ran with D3 dispersion. The slab is Ru64, with its lowest 32 atoms held, in a cell of 1.02 nm² by 25 Å, with a dipole correction. Its k-mesh is 2×2 shifted for structures and 3×3 shifted for energies, which are extrapolated from a Gaussian smearing of 0.2 eV. Each energy had a search for lower electronic states. rev-vdW-DF2's also tested for a magnet, and the other methods have spin only where it found one. In a bond or a structure the slab's atoms are marked (s) and the layer's (l), and z is from the slab's highest atom under the layer alone. Atoms count as bonded within 1.22 times the sum of their covalent radii plus 0.1 Å, and hollows of different stacking aren't told apart. Wavenumbers are with the slab held still, so by the reduced mass the stretch of a bond to one of its atoms is too low, by up to about half where that atom is much the lighter. The layer is held still too, so the stretch of a heavy atom's bond to one of its light atoms can be several times too low. The layer's copies are spectators, and whatever the equation names is added to them. Every structure has that same count, which stay whole on the slab but are arranged anew, and its energy is taken against the layer alone, as its own search arranged it, which needn't be the lowest way. What is added can squeeze the spectators into the rest of a small cell, which can cost more than on a wide face at this coverage. Only a metal atom that is added, bare or in a complex, may bond to spectators, and not if one of its ligands is their like. Any other bond to one counts as another species, and so as another step. Whether such a layer would form, or last at a process's temperature, isn't tested here. Each reactant and product is at its lowest found, in a cell of its own with the whole layer.", "the_layer_alone_in_rev-vdW-DF2": {"copies_by_their_bonds": {"P to 1 Ru": 3}}, "search": "The learned potential PET-MAD began 18 scans and 40 guesses with the bonds half made, tried tops in 64 further arrangements of the spectators, and refined the lowest. DFT tried 3 of its lowest paths, and a lower one may exist. Moves between sites, of the spectators too, are taken to be faster than the step.", "known_errors": ["Against 15 barriers of small molecules on Ru, Rh, Ir and NiAl, derived from measurements (three are those of functionals that match molecular beams, one of them RPBE), the mean absolute error was 0.41 eV (46% of the mean size) in rev-vdW-DF2, 0.50 (55%) in r²SCAN+rVV10, 0.35 (39%) in optB88-vdW and 0.16 (18%) in RPBE. On average rev-vdW-DF2 put the 7 from the gas 0.56 eV (77%) too low, the 5 splittings on the surface 0.29 eV (31%) too low and the 3 recombinations 0.28 eV (22%) too high. In rev-vdW-DF2, 29 differences between them of over 0.2 eV (0.87 on average) were 58% off, and 86% had the right sign. So rev-vdW-DF2 missed our pass mark (0.2 eV and 25%, with differences under 50% off and 85% right in sign). RPBE met it. Trends between faces are barely tested. No measured case had a halogen, a precursor or a large ligand, or was on Mo or a silicide.", "That check is of clean faces. Among spectators only two values were checked, water's binding among O on Ru and CO's barrier to burning among O on Rh (with 0.44 of a layer, against the measured 0.5), and the mean absolute error was 0.18 eV (20% of the mean size) in rev-vdW-DF2, 0.33 (37%) in r²SCAN+rVV10, 0.18 (21%) in optB88-vdW and 0.27 (30%) in RPBE. These are too few for a pass.", "A lower arrangement may exist. A fragment that is no step's reactant has seldom had such a start.", "Of 161 random states and tops on covered faces, a search twice as long from another seed found one lower by over 0.1 eV for 29 (18%), by 1.12 eV at most, and only a higher one for 25. It found one for 1 of the 2 that had none.", "In 14 random cases with no spin in the narrower cells, VASP's r²SCAN+rVV10 gave the saddles' heights over their two ends within 0.008 eV of this program's on average (1.0% of their mean size), and 0.04 eV at worst."], "outcome": "The top is a saddle that was converged on DFT's forces, with a negative curvature along its mode. DFT relaxations from its two sides gave the structures before and after it. Those could stop at 0.05 eV/Å, so either may be a shelf and no true minimum.", "top_above_the_reactants_eV": {"covered": {"rev-vdW-DF2": 0.81, "r²SCAN+rVV10": 0.91, "optB88-vdW": 0.87, "RPBE": 0.91, "range": "0.10 eV, 11% of their mean size (0.10 eV without RPBE)"}, "clean": {"rev-vdW-DF2": 0.72, "r²SCAN+rVV10": 0.77, "optB88-vdW": 0.77, "RPBE": 0.85}}, "top_above_the_free_molecule_eV": {"covered": {"rev-vdW-DF2": -0.2, "r²SCAN+rVV10": -0.28, "optB88-vdW": -0.25, "RPBE": 0.88, "range": "1.16 eV, 288% of their mean size (0.08 eV without RPBE)", "signs": "differ, but only by RPBE's"}, "clean": {"rev-vdW-DF2": -0.12, "r²SCAN+rVV10": -0.25, "optB88-vdW": -0.11, "RPBE": 0.83}}, "top_above_the_products_eV": {"covered": {"rev-vdW-DF2": 1.42, "r²SCAN+rVV10": 1.55, "optB88-vdW": 1.42, "RPBE": 1.31, "range": "0.24 eV, 17% of their mean size (0.13 eV without RPBE)"}, "clean": {"rev-vdW-DF2": 1.47, "r²SCAN+rVV10": 1.6, "optB88-vdW": 1.47, "RPBE": 1.39}}, "reaction_energy_eV": {"covered": {"rev-vdW-DF2": -0.61, "r²SCAN+rVV10": -0.64, "optB88-vdW": -0.55, "RPBE": -0.4, "range": "0.24 eV, 44% of their mean size (0.09 eV without RPBE)", "signs": "agree"}, "clean": {"rev-vdW-DF2": -0.75, "r²SCAN+rVV10": -0.83, "optB88-vdW": -0.7, "RPBE": -0.54}}, "rise_of_the_top_from_the_clean_face_eV": {"rev-vdW-DF2": -0.08, "r²SCAN+rVV10": -0.03, "optB88-vdW": -0.14, "RPBE": 0.05, "range": "0.19 eV, of values near zero (0.11 eV without RPBE)", "signs": "differ, but only by RPBE's"}, "rates": {"about": "By transition-state theory, at kT/h over the highest in free energy of the top and the two sides, with no tunnelling, diffusion or count of equivalent paths. Where two fragments meet, a constant is per site, and is to be multiplied by both coverages. The adsorbate's atoms vibrate harmonically on a rigid slab, with imaginary modes and those under 50 cm⁻¹ raised to that, which understates the entropy of what is loosely bound. They leave out the layer's own vibrations and the entropy of its arrangements.", "°C": [200, 300, 400], "forward": {"rev-vdW-DF2_zero_point_change_to_the_top_eV": -0.25, "rev-vdW-DF2_prefactor_over_the_top_at_300_°C_per_s": "9.3e+12", "log10_rate_constant_per_s": {"rev-vdW-DF2": [6.9, 8.0, 8.8], "r²SCAN+rVV10": [5.8, 7.1, 8.1], "optB88-vdW": [6.3, 7.5, 8.4], "RPBE": [5.9, 7.2, 8.1], "range": [1.1, 0.9, 0.7], "range_without_RPBE": [1.1, 0.9, 0.7]}}, "backward": {"rev-vdW-DF2_zero_point_change_to_the_top_eV": -0.12, "rev-vdW-DF2_prefactor_over_the_top_at_300_°C_per_s": "4.6e+13", "log10_rate_constant_per_s": {"rev-vdW-DF2": [-0.3, 2.2, 4.0], "r²SCAN+rVV10": [-1.7, 1.1, 3.0], "optB88-vdW": [-0.2, 2.3, 4.1], "RPBE": [1.0, 3.3, 4.9], "range": [2.7, 2.2, 1.9], "range_without_RPBE": [1.5, 1.2, 1.1]}}, "from_the_gas": {"about": "Of an ideal gas that is trapped at every collision, and then either leaves or takes this step, on 15 sites a nm². It assumes a free way to where the path begins, which may be a ready hole in the layer, so the real chance may be orders of magnitude lower.", "collisions_per_site_and_s_at_10_Pa": [12000.0, 11000.0, 10000.0], "log10_chance_per_collision_if_the_way_in_is_free": {"rev-vdW-DF2": [-0.3, -0.6, -0.9], "r²SCAN+rVV10": [0.0, -0.2, -0.4], "optB88-vdW": [-0.1, -0.3, -0.6], "RPBE": [-11.3, -9.9, -8.9], "range": [11.3, 9.7, 8.5], "range_without_RPBE": [0.3, 0.4, 0.5]}}}, "in_rev-vdW-DF2": {"apart": {"CH3CH2OH*": "O to 1 Ru", "CH3CH2O*": "O to 3 Ru", "H*": "H to 3 Ru"}, "along_the_path": {"before": {"eV_against_the_top_on_the_structures_mesh": -0.77, "parting_O8–H9_Å": 0.98, "bonded": "O to 1 Ru"}, "top": {"eV_against_the_top_on_the_structures_mesh": 0.0, "parting_O8–H9_Å": 1.45, "bonded": "O to 1 Ru; H to 1 Ru"}, "after": {"eV_against_the_top_on_the_structures_mesh": -1.38, "parting_O8–H9_Å": 4.07, "bonded": "O to 3 Ru; H to 3 Ru"}}, "at_the_top": {"bonds_to_the_slab_Å": {"O8–Ru(s)": [2.09], "H9–Ru(s)": [1.91]}, "own_bonds_Å": {"C1–H2": 1.1, "C1–H3": 1.11, "C1–H4": 1.1, "C1–C5": 1.51, "C5–H6": 1.12, "C5–H7": 1.1, "C5–O8": 1.43}, "bader_charge_e": -0.3, "bader_charges_e": {"C1": 0.03, "H2": 0.03, "H3": -0.03, "H4": 0.03, "C5": 0.47, "H6": -0.01, "H7": 0.03, "O8": -0.94, "H9": 0.09}, "work_function_eV": {"the_layer_alone": 5.68, "with_it": 5.33}, "wavenumbers_cm-1": "1134i 55 69 90 143 194 266 379 426 617 764 826 858 1000 1062 1099 1228 1312 1341 1388 1410 1422 2744 2810 2930 2981 3030", "to_the_nearest_spectators_Å": ["H6–F(l) 2.69", "H4–F(l) 2.86", "H3–P(l) 3.30"], "structure_Å": "C1 0.00 0.00 3.23; H2 -0.17 -0.83 3.94; H3 0.51 -0.42 2.34; H4 0.68 0.73 3.69; C5 -1.31 0.64 2.83; H6 -1.97 -0.11 2.34; H7 -1.85 1.04 3.70; O8 -1.08 1.74 1.94; H9 -2.25 2.17 1.21; Ru(s) -0.69 1.40 -0.09; Ru(s) -3.42 1.42 -0.10; F(l) -2.34 -2.67 3.07; F(l) 3.42 1.22 3.02; P(l) 2.09 -3.32 2.20"}}, "doubts": ["The barrier to getting through the layer from the gas has no estimate here, and may be what limits this step."], "run_times": ["a search for a fragment's layers with the learned potential PET-MAD (96 atoms): 1,696 s on 16 vCPUs (AMD EPYC).", "anneals by molecular dynamics, and relaxations with a learned potential, and not DFT (76 atoms): 89 s on one shared H100.", "relaxations with a learned potential, and not DFT (76 atoms): 2 s on one shared H100.", "rev-vdW-DF2 relaxation of a slab in our DFT code, 4 runs (76 atoms): 71 to 138 s each on 16 vCPUs (AMD EPYC).", "rev-vdW-DF2 single point on a slab in our DFT code, with a search for lower electronic states, 4 runs (76 to 85 atoms): 37 to 569 s each on 16 vCPUs (AMD EPYC, Intel Xeon).", "a search for a fragment's poses with the learned potential PET-MAD (73 atoms): 153 s on 16 vCPUs (AMD EPYC).", "a search for a step's saddles with the learned potential PET-MAD, 2 runs (73 to 85 atoms): 774 to 1,133 s each on 16 vCPUs (AMD EPYC, Intel Xeon).", "a search for a fragment's poses among spectators with the learned potential PET-MAD (85 atoms): 427 s on 16 vCPUs (AMD EPYC).", "rev-vdW-DF2 search for a saddle and its ends in our DFT code, with the learned potential PET-MAD choosing the steps (85 atoms): 1,509 s on 16 vCPUs (AMD EPYC).", "r²SCAN+rVV10 single point on a slab in our DFT code, with a search for lower electronic states, 2 runs (76 to 85 atoms): 176 to 368 s each on 16 vCPUs (AMD EPYC).", "optB88-vdW single point on a slab in our DFT code, with a search for lower electronic states, 2 runs (76 to 85 atoms): 54 to 206 s each on 16 vCPUs (AMD EPYC, Intel Xeon).", "RPBE single point on a slab in our DFT code, with a search for lower electronic states, 2 runs (76 to 85 atoms): 43 to 147 s each on 16 vCPUs (AMD EPYC, Intel Xeon).", "rev-vdW-DF2 force constants of an adsorbate by finite differences in our DFT code, 2 runs (85 atoms): 587 to 1,102 s each on 16 vCPUs (AMD EPYC, Intel Xeon)."]}